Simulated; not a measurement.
{"fragment": "SiCl2CH3", "formula": "SiCH3Cl2", "face": "hexagonal MoSi₂(10-11)", "about": "Part of a network of reactions for the thermal atomic layer deposition of MoSi2 on itself. The slab was cut from the crystal at rev-vdW-DF2's lattice (a = 4.612, c = 6.600 Å), and is 6.8 Å thick, with its lowest 45% of atoms held and Si outermost. In rev-vdW-DF2 it had the lowest surface energy, by only 0.7%, of 24 endings of 6 low-index faces that aren't polar, each in its smallest cell, at chemical potentials midway between those of the film's equilibria with its two neighbouring solids. In rev-vdW-DF2's tests of this slab with Cl, CO and an adatom, a finer k-mesh than the energies' moved an energy of adsorption by up to 0.02 eV (1.5%), a wider cell (where the site was the same) by 0.02 eV (1.3%), and more held layers by 0.03 eV (2.0%), where the percentages are of those energies' mean size. The solid MoSi2 of a cycle's reactions is the usual form, against which this one's static energy is +0.028 eV an atom in rev-vdW-DF2. The film is taken to be this form of the crystal, though it may grow in another, or be amorphous.", "method": "Plane-wave PAW DFT. rev-vdW-DF2 made the structures and vibrations, from starts that learned potentials proposed, and r²SCAN+rVV10, optB88-vdW and RPBE are single points on those structures. optB88-vdW is close kin to rev-vdW-DF2, so their agreement shows little, and RPBE has no dispersion, so it binds large fragments too weakly. A star marks what is adsorbed. Each fragment is alone in its cell on a clean face, where a film that grows is crowded and rough. Energies are electronic, with no zero-point energy unless they say so. The slab is Mo18Si42, with its lowest 27 atoms held, in a cell of 1.07 nm² by 25 Å, with a dipole correction. Its k-mesh is 2×2 shifted for structures and 3×3 for energies, which are extrapolated from a Gaussian smearing of 0.2 eV. Each energy had a search for lower electronic states. rev-vdW-DF2's also tested for a magnet, and the other methods have spin only where it found one. Free molecules and solids were relaxed in rev-vdW-DF2 too, in cells and meshes of their own, and each method has one cutoff for them and the slab. Atoms count as bonded within 1.22 times the sum of their covalent radii plus 0.1 Å, and hollows of different stacking aren't told apart. Wavenumbers are with the slab held still, so by the reduced mass the stretch of a bond to one of its atoms is too low, by up to about half where that atom is much the lighter.", "search": "The learned potential PET-MAD relaxed 112 starts, which were made by docking it at random sites. It then tried 64 changes to the lowest. Another learned potential relaxed 144 more starts. DFT relaxed 5 of the proposed structures.", "known_errors": ["Against 9 binding energies of H, O and small molecules on Ru, Rh and Ir, derived from measurements, the mean absolute error was 0.33 eV (29% of the mean size) in rev-vdW-DF2, 0.49 (43%) in r²SCAN+rVV10, 0.33 (29%) in optB88-vdW and 0.29 (25%) in RPBE. In rev-vdW-DF2, all of them were too strong. RPBE's error is mostly that of NH₃ and two alkanes, which it binds too weakly or not at all. In rev-vdW-DF2, 7 differences between them of over 0.2 eV (0.61 on average) were 25% off, and 100% had the right sign. So rev-vdW-DF2 missed our pass mark (0.2 eV and 25%, with differences under 50% off and 85% right in sign). Trends between faces are barely tested. No measured case had a halogen, a precursor or a large ligand, or was on Mo or a compound.", "A random 75 early fragments were searched again, about three times as hard and from another seed. In rev-vdW-DF2 that found a state over 0.1 eV lower (3% of a mean formation energy) in 6 of them, by at most 0.8 eV. The larger ones among them had had about 50 to 65 starts on PET-MAD, where later ones have 112."], "first_starts_that_became_something_else_on_PET-MAD": {"SiClCH3* + Cl*": 21, "SiCH3* + 2 Cl*": 2}, "formation_energy_eV": {"reaction": "CH4(g) + SiH4(g) + 2 HCl(g) → SiCl2CH3* + 3.5 H2(g)", "rev-vdW-DF2": -2.2, "r²SCAN+rVV10": -2.32, "optB88-vdW": -2.29, "RPBE": -1.21, "range": "1.11 eV, 55% of their mean size (0.12 eV without RPBE)", "signs": "agree"}, "in_rev-vdW-DF2": {"bonded": "Si to 1 Si", "bonds_to_the_slab_Å": {"Si5–Si(s)": [2.37]}, "own_bonds_Å": {"C1–H2": 1.1, "C1–H3": 1.1, "C1–H4": 1.1, "C1–Si5": 1.86, "Si5–Cl6": 2.07, "Si5–Cl7": 2.08}, "bader_charge_e": -0.01, "bader_charges_e": {"C1": -0.74, "H2": 0.04, "H3": 0.04, "H4": 0.03, "Si5": 2.1, "Cl6": -0.75, "Cl7": -0.74}, "work_function_eV": {"clean": 5.07, "with_it": 5.01}, "largest_move_of_a_slab_atom_Å": 0.27, "wavenumbers_cm-1": "12 33 35 97 99 145 168 179 193 299 462 516 710 775 781 1235 1388 1390 2941 3024 3033", "poses_and_their_eV_above_it_on_the_structures_mesh": [["Si to 1 Si", 0.0], ["Si to 1 Si", 0.04], ["Si to 1 Mo", 0.1]], "structure_Å": "C1 0.00 0.00 2.96; H2 -0.87 -0.52 2.52; H3 -0.14 0.08 4.05; H4 0.91 -0.59 2.75; Si5 0.14 1.71 2.25; Cl6 1.80 2.66 3.05; Cl7 -1.54 2.78 2.84; Si(s) 0.15 2.14 -0.08"}, "run_times": ["a search for a fragment's poses with the learned potential PET-MAD (67 atoms): 748 s on 16 vCPUs (Intel Xeon).", "relaxations with a learned potential, and not DFT (67 atoms): 20 s on one shared H100.", "rev-vdW-DF2 relaxation of a slab, 6 runs (60 to 67 atoms): 35 to 434 s each on 16 vCPUs (AMD EPYC, Intel Xeon).", "rev-vdW-DF2 single point on a slab, with a search for lower electronic states, 3 runs (60 to 67 atoms): 21 to 483 s each on 16 vCPUs (AMD EPYC, Intel Xeon).", "r²SCAN+rVV10 single point on a slab, with a search for lower electronic states, 2 runs (60 to 67 atoms): 94 to 237 s each on 16 vCPUs (Intel Xeon).", "optB88-vdW single point on a slab, with a search for lower electronic states, 2 runs (60 to 67 atoms): 30 to 38 s each on 16 vCPUs (AMD EPYC, Intel Xeon).", "RPBE single point on a slab, with a search for lower electronic states, 2 runs (60 to 67 atoms): 26 to 33 s each on 16 vCPUs (AMD EPYC, Intel Xeon).", "rev-vdW-DF2 force constants of an adsorbate by finite differences in the DFT code, 2 runs (67 atoms): 152 to 412 s each on 16 vCPUs (AMD EPYC, Intel Xeon)."]}